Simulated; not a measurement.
{"formula": "MgZr2C", "space_group": "P6_3/mmc", "property": "Bader charges", "method": {"name": "r²SCAN, with Bader's analysis of the density", "program": "our DFT code", "known_error": "In our tests on over 100 crystals, our DFT code's and VASP's mean charges of an element differed by 0.01 e in the median, and by about 0.3 e at most, in perchlorates, where our DFT code's match a calculation with all the electrons."}, "notes": ["A Bader charge is not an oxidation state: in a salt it's usually smaller, and in an alloy it also counts how the atoms share the space.", "Our own script averages the atoms' charges, and gives any maximum of the density on a bond between two like atoms of a non-metal or metalloid to those atoms.", "Electrons between the atoms, as in an electride, count as an atom's unless the density has a maximum there."], "caution": "The crystal's structure or ground state is in some doubt; see the notes after the results.", "values": {"mean_charges_e": {"Mg": 0.72, "Zr": 0.8, "C": -2.31}, "mean_basin_volumes_Å3": {"Mg": 16.0, "Zr": 22.6, "C": 15.3}}, "structure": {"cell": {"a": 3.331, "c": 15.937}, "sites": [["Mg", "2c", "1/3", "2/3", 0.25], ["Zr", "4f", "1/3", "2/3", 0.5782], ["C", "2a", 0, 0, 0]], "relaxed_in": "r²SCAN", "starting_structure": "a calculated one, made by putting other elements into a structure from the Materials Project or the Crystallography Open Database and relaxing it with the learned potential PET-OMat"}, "ground_state": {"method": "r²SCAN", "program": "our DFT code", "energy_above_hull_meV_per_atom": 29, "magnetic_order": "ferromagnetic", "kind_of_order_is_decided_in_this_method": false}, "notes_on_the_results": {"notes": ["The remaining notes are on the crystal's structure and ground state.", "The crystal lies 29 meV per atom above another structure of this formula, one from Alexandria in space group R-3m.", "The magnetic order is undecided, since a rougher run with opposed spins, which are slight within the atomic spheres, ended near or below parallel spins and wasn't followed up. DFT often gives a metal weak moments that the real one lacks, so this one's may not be real."]}, "run_times": {"this_property": ["Our DFT code, r²SCAN single point with Bader charges (8 atoms, 900 k-points, spin-polarised): 2.2 min on 4 vCPUs (AMD EPYC)."]}}